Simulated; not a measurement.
{"formula": "BaCu2SnSe4", "space_group": "Ama2", "property": "quasiparticle band gap", "method": {"name": "G₀W₀ from r²SCAN with the DFT code's correction for the incomplete basis, without phonons or spin–orbit coupling, but for the values that name the coupling", "program": "The DFT code, with the basis correction from", "known_error": "In our tests on 40 compounds of Cu, G₀W₀ from r²SCAN with the basis correction and the self-energy's diagonal alone missed 26 measured band gaps by 0.3 eV on average (by 14% in the median) and by 0.8 at worst, and was too wide in 6 and too narrow in 20. It lay from 0.19 eV below to 0.78 eV above the 14 measured optical gaps, which excitons can lower, and differed from them by 7% in the median. Spin–orbit coupling was included in those tests."}, "notes": ["For the gap with spin–orbit coupling, each band edge is moved as the coupling moves it in r²SCAN.", "Coordinates of k are in the reciprocal axes of the conventional cell."], "caution": "Some of these results are doubtful; see the notes after them.", "structure": {"cell": {"a": 11.031, "b": 11.232, "c": 6.745}, "sites": [["Ba", "4a", 0, 0, 0], ["Cu", "8c", 0.1297, 0.2201, 0.404], ["Sn", "4b", 0.25, 0.3514, 0.9044], ["Se", "4b", 0.25, 0.062, 0.253], ["Se", "4b", 0.25, 0.3901, 0.2763], ["Se", "8c", 0.0693, 0.2443, 0.7461]], "relaxed_in": "r²SCAN+rVV10", "starting_structure": "a measured one from the Crystallography Open Database"}, "values": {"band_gap_eV": 1.56, "gap_type": "direct, or nearly so", "valence_top_at": "Γ", "conduction_bottom_at": "Γ", "least_direct_gap_eV": 1.56, "numerical_error_eV": 0.25, "quasiparticle_weight_at_valence_top": 0.69, "quasiparticle_weight_at_conduction_bottom": 0.76, "gap_between_the_same_states_in_r²SCAN_eV": 0.84, "gap_between_the_same_states_with_bare_exchange_eV": 8.8, "band_gap_with_spin_orbit_eV": 1.53, "least_direct_gap_with_spin_orbit_eV": 1.53}, "measured": ["Measured: band gap 1.8 eV.", "Measured: band gap 1.72 eV (orthorhombic).", "Measured: band gap 1.72 eV (powder)."], "ground_state": {"method": "r²SCAN+rVV10", "program": "dft", "energy_above_hull_meV_per_atom": 4, "band_gap_eV": 0.78, "band_gap_with_spin_orbit_eV": 0.78, "magnetic_order": "none"}, "notes_on_the_results": {"notes": ["G₀W₀ starts from r²SCAN without rVV10, whose gap on this structure is 0.80 eV.", "Other k-points, in another valley or along a flat band, lie so near an edge in energy that whether the gap is direct is too close to tell. Taken at face value, the valence band is about as high at the zone-boundary point k = (0, 1, 0) as at Γ.", "In r²SCAN+rVV10 the valence-band top is at the zone-boundary point k = (0, 1, 0), where G₀W₀'s band is too near its own top to tell which is higher.", "On 18 k-points, with the screening and the empty bands cut off at 100 eV, G₀W₀'s gap is an unconverged 1.17 eV between the final edge states. Extrapolating the mesh, from 4 and 18 points, changes that by +0.06 eV. The DFT code's own correction for the incomplete basis, taken from two further runs on that finer mesh, one without it and one with it and with the program's own choice of bands and screening cutoff, changes it by +0.33 eV. The numerical error is about ±0.25 eV, mostly from the basis. The basis's share of that error isn't measured for this crystal, but is taken as 40% of the correction, and at least 0.25 eV.", "The compact d levels of Cu converge very slowly with the basis in GW, so where they form a band edge, the gap rests on the DFT code's correction for that basis, and may be off by a few tenths of an eV.", "Spin–orbit coupling changes r²SCAN's gap by under 0.02 eV.", "As is usual, this G₀W₀ takes only the self-energy's diagonal, and linearises the quasiparticle equation. The weights Z are from the runs without the basis correction.", "The DFT code gives the quasiparticle levels and their correction for the basis, and our own scripts extrapolate them in k-points and interpolate them onto a denser mesh of k-points."]}, "run_times": {"this_property": ["G₀W₀@r²SCAN quasiparticle energies with their ground state (16 atoms, 4 k-points, 1,075 bands, 100 eV screening cutoff): 58 s on 4 vCPUs (AMD EPYC).", "G₀W₀@r²SCAN quasiparticle energies with their ground state (16 atoms, 18 k-points, 1,075 bands, 100 eV screening cutoff): 1.9 min on 16 vCPUs (Intel Xeon).", "r²SCAN+rVV10 single point with band energies (16 atoms, 75 k-points, bands at 6 k-points): 25 s on 16 vCPUs (Intel Xeon).", "G₀W₀@r²SCAN quasiparticle energies without the basis correction, with their ground state (16 atoms, 18 k-points, 1,075 bands, 100 eV screening cutoff): 14 min on 4 vCPUs (Intel Xeon).", "G₀W₀@r²SCAN quasiparticle energies with the basis correction, with their ground state (16 atoms, 18 k-points, 668 bands, 100 eV screening cutoff): 13 min on 4 vCPUs (Intel Xeon).", "r²SCAN single point, 2 runs (16 atoms): 36 s (24 k-points) and 51 s (108 k-points) on 4 vCPUs (AMD EPYC).", "r²SCAN single point with band energies (16 atoms, 75 k-points, bands at 71 k-points): 38 s on 16 vCPUs (AMD EPYC).", "r²SCAN single point with band energies (16 atoms, 75 k-points, bands at 8 k-points): 49 s on 4 vCPUs (AMD EPYC).", "r²SCAN+SOC single point with band energies (16 atoms, 48 k-points, with a search for the band edges over many further k-points): 49 s on 16 vCPUs (Intel Xeon).", "Together these used 3.0 vCPU-hours."]}}